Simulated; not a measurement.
{"formula": "WB", "space_group": "Cmcm", "property": "dilute substitutional solute", "of": {"solute": "Al"}, "method": {"name": "r²SCAN supercell, relaxed in a fixed cell and corrected for its strain", "program": "dft", "known_error": "In pure non-magnetic metals, plain r²SCAN missed 22 measured heats of solution by 0.13 eV on average and up to 0.5, 32 changes of volume by 0.6 Å³ and up to 3.8, with transition metals' the worst, and 18 bindings with a vacancy by 0.07 eV and up to 0.2, and all three heats at saturation were 0.3 to 0.7 eV too high; no compound was checked."}, "notes": ["One atom of Al took the place of one of W or B in a supercell of 72 atoms that repeats every 9.5 Å, and the atoms were relaxed in the fixed cell. Each of two unlike sites was calculated.", "The values leave out spin–orbit coupling.", "The remaining notes are on the crystal's structure and ground state.", "A real form can lie above another if it is made at high pressure or temperature. DFT can also misrank two forms, as r²SCAN puts rutile above anatase, and hcp Co above bcc."], "values": {"replaces": "W", "heat_of_solution_from_its_element_eV": 0.33, "chemical_potential_of_the_replaced_atom_for_that_heat_from_its_element_eV": -0.35, "heat_of_solution_at_saturation_eV": 0.59, "change_of_volume_Å3_per_solute_atom": -1.5}, "structure": {"cell": {"a": 3.161, "b": 8.456, "c": 3.096}, "sites": [["W", "4c", 0, 0.1446, 0.25], ["B", "4c", 0, 0.4387, 0.25]], "relaxed_in": "r²SCAN", "starting_structure": "a calculated one from the Materials Project"}, "ground_state": {"method": "r²SCAN", "program": "dft", "energy_above_hull_meV_per_atom": 15, "magnetic_order": "none"}, "notes_on_the_results": {"notes": ["Its heat of solution on W is 0.33 eV, counted from fcc Al (space group Fm-3m). That is for the growth of the host that favours the solute most, with a chemical potential, counted from the element at 0 K, of −0.35 eV for W, in equilibrium with solid WB₂ from our own calculations. The heat would be 2.37 eV on B, in the growth that favours each. So those differences needn't be site preferences. The Al prefers the site of W to that of B by 2.32 eV where the host is grown poorest in W, and the site of W to that of B by 1.75 eV where it is poorest in B. At saturation the heat on W is 0.59 eV, with chemical potentials, counted from the elements at 0 K, of −0.26 eV for Al and −0.35 eV for W, in equilibrium with solid WB₂ from our own calculations and solid W₂AlB₂ from OQMD. That heat depends on how stable solid WB₂ and solid W₂AlB₂ really are, for which only a predicted structure was used. The higher the heat at saturation, the less dissolves.", "With the Al on W, relaxing moves the nearest atoms: 7 B by 0.02 Å inwards on average. The Al ends 0.09 Å off the site, and as nearest neighbours has 7 B at 2.32 to 2.40 Å and 4 W at 2.77 Å. By the cell's stress and the host's bulk modulus, each atom of Al would shrink the crystal by 1.5 Å³, or 15% of a mean atom's volume. This state has no moments, and no run started with one on the solute.", "On B the Al would change the volume by +9.1 Å³, and has 2 B at 2.06 Å and 5 W at 2.43 to 2.46 Å.", "No site between the atoms was calculated. Each cell was relaxed again after the Al had been pushed 0.3 Å off its place, so that no symmetry could hold it. That gained no more than 0.02 eV. A lower form may still have been missed. Zero-point motion and the entropy of vibrations are left out.", "The remaining notes are on the crystal's structure and ground state.", "The crystal lies 15 meV per atom above another structure of this formula, a measured one (COD 9008954) in space group I4_1/amd."]}, "run_times": {"this_property": ["Choice of a supercell: 4 s on 16 vCPUs (AMD EPYC).", "r²SCAN single point, 3 runs (4 atoms, 3,780 k-points): 32 to 61 s each on 4 vCPUs (Intel Xeon), summing to 2.2 min.", "r²SCAN single point, 4 runs (72 atoms): from 72 s (3×3×3 k-mesh, spin-polarised) to 4.8 min (210 k-points) on 16 vCPUs (AMD EPYC), summing to 12 min.", "r²SCAN relaxation in a fixed cell, 6 runs (72 atoms, 3×3×3 k-mesh): from 52 s (4 steps) to 85 s (5 steps) on 16 vCPUs (AMD EPYC), summing to 6.7 min.", "Together these used 5.1 vCPU-hours.", "Its runs, timed or not, include those on the perfect crystal, but not any shared ones behind its elements' energies and its competing phases."]}}